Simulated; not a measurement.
{"formula": "YMgIr2Ga2", "space_group": "P-3m1", "property": "relaxed structure and formation energy", "method": {"name": "r²SCAN", "program": "our DFT code", "known_error": "On alloys and other crystals with few anions or none in our tests, it missed measured formation enthalpies by 0.05 eV per atom and volumes by 1.5% on average. Its competing phases and elements may have used any of our builds. Put on one zero, their energies agreed within 0.13 meV per atom in nine of ten, but about one magnetic run in fifty ended in another state."}, "notes": ["A learned potential took the relaxation's first steps, and DFT finished it. No distortion of lower symmetry was looked for, except any that an order of spins or orbitals brings, so the crystal may be unstable against one.", "The values with spin–orbit coupling rest on a further run, with no atom moved. All the others leave it out. In our tests on six compounds, our DFT code and VASP differed by 0.01 eV per atom on average in the coupling's effect on the formation energy.", "The hull is built from a list of measured and predicted phases of these elements, in the same method. Most of those were relaxed by a learned potential and then loosely by DFT, which in a few left the potential's cell as it was.", "In our tests the cohesive energies of 22 transition metals missed by 0.4 eV per atom on average, and a compound carries its elements' errors in proportion.", "The states at the Fermi level are averaged over about 0.1 eV.", "The formation energy is relative to hcp Y (ferromagnetic in r²SCAN, unlike the real metal; the moments lower that metal by about 40 meV per Y atom), hcp Mg, fcc Ir and α-Ga.", "Our list of phases has no other structure of this formula, so none was compared."], "structure": {"cell": {"a": 4.316, "c": 6.544}, "sites": [["Y", "1a", 0, 0, 0], ["Mg", "1b", 0, 0, 0.5], ["Ir", "2d", "1/3", "2/3", 0.3224], ["Ga", "2d", "1/3", "2/3", 0.7197]], "relaxed_in": "r²SCAN", "before_relaxation": {"source": "a calculated one from the Alexandria database", "space_group": "P-3m1", "cell": {"a": 4.372, "c": 6.534}, "sites": [["Y", "1a", 0, 0, 0], ["Mg", "1b", 0, 0, 0.5], ["Ir", "2d", "1/3", "2/3", 0.2943], ["Ga", "2d", "1/3", "2/3", 0.7103]]}}, "values": {"formation_energy_eV_per_atom": -0.729, "energy_above_hull_meV_per_atom": 18, "cohesive_energy_eV_per_atom": 5.02, "band_gap_eV": 0.0, "states_at_fermi_level_per_eV_per_atom": 0.21, "unenhanced_sommerfeld_coefficient_mJ_per_K2_per_mol_of_atoms": 0.5, "density_g_per_cm3": 10.02, "volume_Å3_per_atom": 17.6, "magnetic_order": "none", "formation_energy_with_spin_orbit_eV_per_atom": -0.713, "band_gap_with_spin_orbit_eV": 0.0, "states_at_fermi_level_with_spin_orbit_per_eV_per_atom": 0.21, "dimensions_of_bonding": 3, "is_polar": false, "nearest_neighbours_Å": {"Ir–Ga": 2.51, "Mg–Ir": 2.75, "Y–Ga": 3.09}, "neighbours": {"Y": "6 Ga at 3.09 Å, 6 Ir at 3.27 Å and 2 Mg at 3.27 Å", "Mg": "6 Ir at 2.75 Å, 6 Ga at 2.88 Å and 2 Y at 3.27 Å", "Ir": "4 Ga (3 at 2.51 and 1 at 2.60 Å), 3 Mg at 2.75 Å and 3 Y at 3.27 Å", "Ga": "4 Ir (3 at 2.51 and 1 at 2.60 Å), 3 Mg at 2.88 Å and 3 Y at 3.09 Å"}, "shortest_distances_of_other_pairs_Å": {"Ir–Ir": 3.41, "Ga–Ga": 3.81}, "lowest_mixture_of_other_formulas": [{"formula": "Y2Ir3Ga5", "space_group": "Ibam", "share_of_atoms": 0.417, "formation_energy_eV_per_atom": -0.843, "structure_is_from": "Alexandria"}, {"formula": "Mg2IrGa", "space_group": "P6_3/mmc", "share_of_atoms": 0.333, "formation_energy_eV_per_atom": -0.508, "structure_is_from": "Alexandria"}, {"formula": "YIr2", "space_group": "Fd-3m", "share_of_atoms": 0.125, "formation_energy_eV_per_atom": -0.872, "structure_is_from": "the Materials Project"}, {"formula": "YIrGa", "space_group": "Pnma", "share_of_atoms": 0.125, "formation_energy_eV_per_atom": -0.944, "structure_is_from": "the Materials Project"}], "energy_above_that_mixture_meV_per_atom": 18}, "notes_on_the_results": {"notes": ["No lower state came from starting with parallel spins."]}, "run_times": {"relaxation_and_ground_state": ["The learned potential PET-MAD, first guess at the structure, which DFT may not use (6 atoms): 16 s on 4 vCPUs (AMD EPYC).", "Our DFT code, r²SCAN single point, 5 runs (6 atoms): from 7 s (384 k-points, light settings) to 12 s (972 k-points) on 4 vCPUs (AMD EPYC), summing to 50 s.", "Our DFT code, r²SCAN relaxation (6 atoms, 450 k-points, 12 steps): 40 s on 4 vCPUs (AMD EPYC).", "Our DFT code, r²SCAN single point with band energies (6 atoms, 450 k-points, bands at 254 k-points): 20 s on 4 vCPUs (AMD EPYC).", "Our DFT code, r²SCAN single point with density of states (6 atoms, 240 k-points, 1,920-point k-mesh for the density of states): 9 s on 4 vCPUs (AMD EPYC).", "Our DFT code, r²SCAN+SOC single point with density of states (6 atoms, 240 k-points, 1,920-point k-mesh for the density of states): 15 s on 16 vCPUs (AMD EPYC).", "Together these used 13 vCPU-minutes."]}}